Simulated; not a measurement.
{"formula": "Sm2Mn3Sb4S12", "space_group": "P-1", "property": "relaxed structure and ground state", "method": {"name": "r²SCANh", "program": "our DFT code", "in_general": "The crystal is relaxed with density functional theory in our DFT code, a plane-wave PAW code, using r²SCANh, a hybrid of r²SCAN with a tenth of exact exchange, with spin. DFT starts from a learned potential's guess (PET-MAD or PET-OMat) where that lies near the starting structure, and from the starting structure too where the guess goes far. A few collinear magnetic orders are tried wherever a moment survives, and the relaxation keeps the starting symmetry unless such an order lowers it. All this is at 0 K, for perfectly ordered crystals, without zero-point energy, spin–orbit coupling, a Hubbard U or long-range dispersion forces. Here r²SCAN relaxes each crystal first and searches its magnetic orders. r²SCANh then relaxes it again on a coarser k-mesh, and its energy is corrected to the usual mesh by the change that r²SCAN shows between the two. That leaves an error of about 2 meV per atom in an insulator, and up to 20 in a metal. Where both functionals give a crystal no moments and a gap of over 0.15 eV, and r²SCAN shows that the coarser mesh displaces its structure, that is corrected in the same way.", "caveats": ["Sm's empty 4f level may really lie below the conduction band, and narrow the gap.", "Holding 4f in the core can leave false steps in formation energy against La and Lu, which keep it in the valence. We haven't measured them in r²SCANh. A frozen 4f shell overstates the lanthanides' contraction. In our r²SCAN tests against measured cells, insulators' volumes were typically 2% too large with Pr or Nd and 1 to 2% too small with Dy to Tm, against 0.5% too large with Y, La or Lu.", "Our PAW files hold the 4f electrons of Sm in the core, as those of a trivalent ion, so its 4f moments and levels are left out unless a method treats that shell by name."]}, "notes": ["Sm is calculated as trivalent, with its 4f electrons held in the core, so their moment and levels are left out. Its PAW file is pslibrary's, regenerated by Quantum ESPRESSO 7.5's atomic code with an added f projector that was set by agreement with VASP."], "values": {"volume_Å3_per_atom": 22.22, "density_g_per_cm3": 4.76, "band_gap_eV": 1.78, "least_direct_gap_eV": 2.07, "magnetic_order_without_4f_moments": "antiferromagnetic", "net_spin_moment_without_4f_moments_μB_per_formula_unit": 0.0, "largest_atomic_spin_moment_without_4f_moments_μB": 4.33}, "structure": {"cell": {"a": 3.881, "b": 10.225, "c": 12.155, "alpha": 93.68, "beta": 98.4, "gamma": 100.84}, "sites": [["Sm", "2i", 0.1159, 0.347, 0.8624], ["Mn", "1a", 0, 0, 0], ["Mn", "2i", 0.2173, 0.9937, 0.3817], ["Sb", "2i", 0.2703, 0.7351, 0.8211], ["Sb", "2i", 0.4909, 0.665, 0.4464], ["S", "2i", 0.0886, 0.4706, 0.6531], ["S", "2i", 0.1385, 0.0876, 0.1958], ["S", "2i", 0.1896, 0.8609, 0.5437], ["S", "2i", 0.2664, 0.443, 0.1015], ["S", "2i", 0.4143, 0.8174, 0.024], ["S", "2i", 0.481, 0.1976, 0.7128]], "relaxed_in": "r²SCANh", "starting_structure": "a measured one from the Crystallography Open Database", "before_relaxation": {"space_group": "C2/m", "cell": {"a": 19.878, "b": 3.903, "c": 14.875, "beta": 126.63}, "sites": [["Sm", "4i", 0.24, 0, 0.1333], ["Mn", "2a", 0, 0, 0], ["Mn", "4i", 0.1987, 0, 0.3779], ["Sb", "4i", 0.1056, 0, 0.551], ["Sb", "4i", 0.4627, 0, 0.1893], ["S", "4i", 0.0561, 0, 0.1966], ["S", "4i", 0.1702, 0, 0.8946], ["S", "4i", 0.2549, 0, 0.7081], ["S", "4i", 0.348, 0, 0.5503], ["S", "4i", 0.3959, 0, 0.9754], ["S", "4i", 0.4107, 0, 0.346]]}}, "measured": ["The calculation began from the structure of COD 4316011 (Zhao et al., Inorganic Chemistry, 2010, doi:10.1021/ic9025206)."], "notes_on_the_results": {"notes": ["Relaxed Sm₂Mn₃Sb₄S₁₂: space group P-1, 21 atoms in the primitive cell, 22.22 Å³ per atom, 4.76 g/cm³", "The crystal began in space group C2/m with 21 atoms in the primitive cell, and lost some of that symmetry.", "Neighbours: Sm has 8 S at 2.86 to 2.98 Å. Mn1 has 6 S (2 at 2.43, 2 at 2.69 and 2 at 2.72 Å) [MnS₆ octahedron, uneven bonds, angles 85 to 95°]. Mn2 has 6 S at 2.47 to 3.05 Å [MnS₆ octahedron, uneven bonds, angles 83 to 100°]. Sb1 has 6 S at 2.50 to 3.18 Å [1 more S at 3.68 Å]. Sb2 has 5 S at 2.47 to 3.08 Å [1 more S at 3.65 Å]. S1 has 3 Sb (1 at 2.50, 1 at 2.69 and 1 at 3.18 Å) and 1 Sm at 2.91 Å. S2 has 2 Mn at 2.43 and 2.51 Å and 2 Sb at 2.62 and 2.69 Å. S3 has 3 Mn (1 at 2.47, 1 at 2.50 and 1 at 2.58 Å) and 2 Sb at 2.79 and 3.08 Å. S4 has 2 Sb at 2.81 and 2.90 Å and 3 Sm (1 at 2.86, 1 at 2.88 and 1 at 2.95 Å). S5 has 1 Sb at 2.50 Å, 2 Mn at 2.69 and 2.72 Å and 2 Sm at 2.96 and 2.97 Å. S6 has 1 Sb at 2.47 Å, 2 Mn at 2.74 and 3.05 Å and 2 Sm at 2.94 and 2.98 Å. The shortest Mn–Mn distance is 3.33 Å, Sb–Sb 3.70 Å, Mn–Sb 3.76 Å, Sm–Sm 3.88 Å, Sm–Sb 3.98 Å and Sm–Mn 4.00 Å.", "Formation energy: −1.076 eV per atom, from rhombohedral Sm (space group R-3m), antiferromagnetic δ-Mn (space group Im-3m, not its usual form), rhombohedral Sb (space group R-3m) and orthorhombic S₈ (space group Fddd).", "Holding 4f in the core can leave false steps in formation energy against La and Lu, which keep it in the valence. We haven't measured them in r²SCANh. A frozen 4f shell overstates the lanthanides' contraction. In our r²SCAN tests against measured cells, insulators' volumes were typically 2% too large with Pr or Nd and 1 to 2% too small with Dy to Tm, against 0.5% too large with Y, La or Lu. Sm's empty 4f level may really lie below the conduction band, and narrow the gap.", "Magnetism: antiferromagnetic, with no net moment. Spins are opposed in all of the Mn2–Mn2 pairs at 3.33 Å and in none at 3.55 Å. The spins form alternating (102) layers, 3.0 Å apart. The moments within atomic spheres, whose radii are about 0.4 of each atom's shortest bond and so grow with it, are Mn1 ±4.33, Mn2 ±4.33 μB. Sm's 4f moment is left out, since its 4f electrons are held in the core. r²SCAN searched the magnetic orders from 11 collinear starts, and its best with opposed spins was then relaxed in r²SCANh, as were parallel spins. In r²SCANh it lies 27 meV per Mn below them. In r²SCAN itself, the best order with opposed spins lies 37 meV per Mn below parallel spins.", "r²SCAN had relaxed the crystal to 22.11 Å³ per atom.", "Band gap (r²SCANh): 1.78 eV, indirect. The least direct gap is 2.07 eV. That is in the zone of the magnetic cell, which is twice as large as the crystal's primitive cell and folds its bands. On this structure r²SCAN's gap is 1.25 eV, and its least direct gap is 1.47 eV."]}, "run_times": {"this_calculation": ["The learned potential PET-OMat, first guess at the structure, which DFT may not use (21 atoms): 16 s on 4 vCPUs (AMD EPYC).", "Our DFT code, r²SCAN single point, 2 runs (21 atoms, spin-polarised): 9 s (12 k-points) and 43 s (24 k-points) on 4 vCPUs (AMD EPYC).", "Our DFT code, r²SCAN single point, 19 runs (spin-polarised): from 7 s (21 atoms, 40 k-points, light settings) to 1.9 min (42 atoms, 48 k-points) on 16 vCPUs, summing to 8.4 min.", "Our DFT code, r²SCAN relaxation, 2 runs (spin-polarised): 26 s (21 atoms, 48 k-points, 7 steps) and 60 s (42 atoms, 12 k-points, 10 steps) on 16 vCPUs (Intel Xeon).", "Our DFT code, r²SCANh single point, 2 runs (42 atoms, 6 k-points, spin-polarised): 5.3 to 9.1 min each on 32 vCPUs.", "Our DFT code, r²SCANh single point, 2 runs (21 atoms, 12 k-points, spin-polarised): 3.3 to 5.7 min each on 16 vCPUs (AMD EPYC).", "Our DFT code, PBEsol+U single point, 2 runs (spin-polarised): 16 s (21 atoms, 12 k-points) and 26 s (42 atoms, 4 k-points) on 4 vCPUs (AMD EPYC).", "Our DFT code, r²SCANh relaxation (42 atoms, 6 k-points, spin-polarised, 12 steps): 75 min on 32 vCPUs (Intel Xeon).", "Our DFT code, r²SCANh relaxation (21 atoms, 12 k-points, spin-polarised, 8 steps): 18 min on 16 vCPUs (AMD EPYC).", "Our DFT code, r²SCAN single point with band energies, 3 runs (42 atoms, 48 k-points, spin-polarised): from 2.1 min (bands at 51 k-points) to 2.9 min (bands at 68 k-points) on 16 vCPUs (AMD EPYC), summing to 7.4 min.", "Our DFT code, r²SCANh single point with band energies (42 atoms, 6 k-points, bands at 3 k-points, spin-polarised): 8.6 min on 32 vCPUs (AMD EPYC).", "Together these used 64 vCPU-hours."]}}